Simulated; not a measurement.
{"formula": "V", "space_group": "Im-3m", "property": "the elastic constants, and the bulk, shear and Young's moduli, in a hybrid", "method": {"name": "small strains in a hybrid, starting from the crystal as relaxed in r²SCANh", "program": "dft", "run_in": "r²SCANh", "in_general": "The crystal is strained slightly along each independent direction, in the hybrid that relaxed it and its own magnetic order. Each cell's atoms are relaxed on a coarse k-mesh, and r²SCAN's change of stress on a fine one corrects for that, except in a magnetic or correlated insulator, or where a strain nearly closes r²SCAN's gap. The moduli are Hill's means at 0 K. The DFT code relaxes the crystal and each strained cell's atoms, and gives the stresses. Our own scripts combine them and fit the constants."}, "caution": "Some of these results are doubtful; see the notes after them.", "structure": {"cell": {"a": 2.989}, "sites": [["V", "2a", 0, 0, 0]], "relaxed_in": "r²SCANh", "starting_structure": "a measured one from the Crystallography Open Database"}, "values": {"bulk_modulus_in_GPa": null, "shear_modulus_in_GPa": null, "Young's_modulus_in_GPa": null}, "notes_on_the_results": {"notes": ["There are no reliable elastic constants in r²SCANh. A strained cell lies 1.2 meV per atom higher than it would if its stress were linear in the strain, so the stresses give no reliable elastic constants. That can happen where a strain lets an open shell's orbitals or spins settle into another state, or where the crystal is near an instability.", "A linear fit to the stresses all the same gives, in GPa, C₁₁ = 259, C₁₂ = 126, C₄₄ = 27.5 (atoms relaxed under strains of about 2%). Hill's mean of those gives a bulk modulus of 170 GPa and a shear modulus of 39.5 GPa. These numbers may be far off, and don't count as results."]}, "run_times": {"this_calculation": ["r²SCAN relaxation in a fixed cell for the elastic constants, 2 runs (1 atom, 31×31×31 k-mesh, spin-polarised, 1 step): 16 to 17 s each on 4 vCPUs (AMD EPYC).", "r²SCAN relaxation in a fixed cell for the elastic constants, 4 runs (1 atom, 31×31×31 k-mesh, spin-polarised, 1 step): 18 to 35 s each on 16 vCPUs, summing to 96 s.", "r²SCANh relaxation in a fixed cell for the elastic constants, 3 runs (1 atom, 15×15×15 k-mesh, spin-polarised, 1 step): 63 s to 7.9 min each on 16 vCPUs, summing to 13 min.", "r²SCAN single point for the elastic constants, 16 runs (1 atom, spin-polarised): from 3 s (15×15×15 k-mesh) to 1.9 min (31×31×31 k-mesh) on 4 vCPUs, summing to 8.0 min.", "r²SCANh single point for the elastic constants, 2 runs (1 atom, 17×17×17 k-mesh, spin-polarised): 3.8 to 3.9 min each on 16 vCPUs (AMD EPYC).", "Together these used 6.4 vCPU-hours."]}}